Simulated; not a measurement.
{"formula": "Sr3Al3TaSi2O14", "space_group": "P321", "property": "effective masses", "method": {"name": "r²SCAN without spin–orbit coupling or phonons, as the bare bands' conductivity masses, averaged over each edge's carriers at 300 K", "program": "The DFT code and BoltzTraP2 26.3.1"}, "notes": ["A carrier's mass is the harmonic mean over directions.", "The distance to the next band is the least at one k-point, among the states within 0.1 eV of the edge.", "Spin–orbit coupling on its heavy atoms can change the masses markedly.", "Coordinates of k are in the reciprocal axes of the conventional cell.", "The remaining notes are on the crystal's structure and ground state.", "In a wide-gap oxide of Ti, V, Nb, Ta, Mo or W, the gap in r²SCAN is typically 0 to 15% below the measured edge of absorption, by our tests."], "caution": "Some of these results are doubtful; see the notes after them.", "values": {"electron_mass_mₑ": 3.3, "electron_masses_by_direction_mₑ": {"in the ab plane": 20, "along c": 1.3}, "electron_density_of_states_mass_mₑ": 4.0, "effective_density_of_conduction_states_at_300_K_per_cm3": 2e+20, "conduction_bottom_at": "Γ", "distance_to_the_next_conduction_band_eV": 0.01, "hole_mass_mₑ": 4.0, "hole_masses_by_direction_mₑ": {"in the ab plane": 36, "along c": 1.5}, "hole_density_of_states_mass_mₑ": 11, "effective_density_of_valence_states_at_300_K_per_cm3": 9.2e+20, "valence_top_at": "K", "distance_to_the_next_valence_band_eV": 0.03}, "structure": {"cell": {"a": 8.234, "c": 5.006}, "sites": [["Sr", "3e", 0.4262, 0, 0], ["Al", "3f", 0.7419, 0, 0.5], ["Ta", "1a", 0, 0, 0], ["Si", "2d", "1/3", "2/3", 0.4712], ["O", "2d", "1/3", "2/3", 0.7902], ["O", "6g", 0.1032, 0.223, 0.7638], ["O", "6g", 0.1651, 0.6938, 0.3415]], "relaxed_in": "r²SCAN", "starting_structure": "a calculated one from the Materials Cloud three-dimensional crystals database, as copied in the data set Massive Atomic Diversity"}, "ground_state": {"method": "r²SCAN", "program": "dft", "energy_above_hull_meV_per_atom": 0, "magnetic_order": "none"}, "notes_on_the_results": {"notes": ["With spin–orbit coupling the conduction bottom is at a point near k = (0.01, 0.49, 0.45), so the electrons' masses may differ from these."], "on_the_method": {"known_error": "We have no test on bands as narrow as its electrons' and holes', whose masses depend strongly on the functional, and whose real carriers often hop as small polarons."}}, "run_times": {"this_property": ["r²SCAN single point with band energies, 6 runs (23 atoms, 36 k-points): from 7 s (bands at 31 k-points) to 68 s (bands at 255 k-points) on 16 vCPUs, summing to 3.7 min.", "BoltzTraP2, band interpolation and Boltzmann transport (23 atoms, 11 bands, 487 irreducible k-points): 22 s on 4 vCPUs (Intel Xeon).", "Together these used 60 vCPU-minutes."]}}